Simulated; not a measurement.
{"material": "R-3m Bi₃Se₄(0001) on Pnma NiSi(111)", "family": "joints between two conductors", "design": {"substrate": "NiSi", "film": "Bi3Se4", "fit": 1}, "method": "One abrupt interface between two stoichiometric slabs in vacuum, at 0 K, with the film strained to the substrate. Indices are on the axes of each space group's standard setting. Each crystal was relaxed beforehand in r²SCAN+rVV10 in VASP. The learned potential PET-MAD ranked its faces and endings, and with D3 chose the arrangement, and but for magnetic metals and some other magnets set the film's thinning and inner displacements and each slab's far face, which DFT holds as they are. r²SCAN+rVV10 in our DFT code (PAW, 480 eV, dipole correction) relaxed up to 6 Å on each side of the interface, and the same atoms of each slab alone, for up to three pairs of endings. The values are those of the pair with the highest work of separation less the cost of its two cuts, which is the potential's less what the bare slabs gain in DFT.", "check_against_measurements": {"summary": "The works were compared with published values for 30 pairs. The 6 pairs of solid elements, whose values rest on estimated surface energies, were 0.27 J/m² off (root mean square), but the 24 of a metal on a carbide, nitride or boride, mostly measured as liquid drops and then raised by 28% (the median by which the solid metals' calculated surface energies exceed their liquids' measured surface tensions), were 1.3 J/m² too high on average, and their differences hardly beat predicting none (1.15 against 1.26 J/m²). The work functions of 41 faces, nearly all of elements, were 0.31 eV off, and 0.11 eV too low on average. Works between other compounds, and the distance, are unchecked. About a fifth of the library was added after this comparison: most of its magnets, ordered alloys and semimetals, every crystal of over 24 atoms, and those with Pr, Nd or a noble gas.", "properties": {"work of separation": {"bar": "missed, with an error in a change of 1.18 J/m², against a bar of 0.45 and 1.44 for predicting no change", "least_change_taken_as_resolved": "1.45 J/m²"}, "contact potential": {"bar": "missed, with an error in a change of 0.41 eV, against a bar of 0.30 and 0.82 for predicting no change", "least_change_taken_as_resolved": "0.45 eV"}}}, "warnings": ["Nothing tests how far the two crystals would react in time, or whether this interface could be grown. Other faces, endings or oxygen contents can give very different values."], "caution": "Some of these results are doubtful; see the notes after them.", "substrate": {"formula": "NiSi", "space_group": "Pnma", "lattice_lengths_A": [5.109, 3.329, 5.567], "face": "(111)", "cells_in_the_ending": 1, "outer_planes_before_relaxing": "Ni₂, NiSi at 1.1 Å, NiSi₂ at 1.4 Å, Si at 1.8 Å", "on_the_relaxed_bare_face": "each element's outermost atom lies at a depth of 0.0 Å for Ni and 0.7 Å for Si", "bare_work_function_eV": 4.51}, "film": {"formula": "Bi3Se4", "space_group": "R-3m", "lattice_lengths_A": [4.327, 4.327, 37.874], "face": "(0001)", "cells_in_the_ending": 1, "outer_planes_before_relaxing": "Se, Bi at 1.4 Å", "on_the_relaxed_bare_face": "each element's outermost atom lies at a depth of 0.0 Å for Se and 1.4 Å for Bi", "note": "The lattice lengths are the unstrained crystal's, and the bare levels the strained film's.", "bare_work_function_eV": 4.67}, "fit": "7 cells of Bi₃Se₄(0001) on 3 of NiSi(111), with [10-10] along [10-1], in 113.9 Å² and 169 atoms; the film is strained by +3.5% and −3.0% in the plane and +0.0% along its normal", "values": {"work_of_separation_J_per_m2": 1.48, "shortest_distance_across_A": 2.29, "contact_potential_eV": 0.16}, "standard_errors": {}, "definitions": {"work_of_separation_J_per_m2": "The energy to part the interface into two relaxed slabs, with the film still strained.", "shortest_distance_across_A": "The shortest distance between an atom of the substrate and one of the film.", "contact_potential_eV": "The film's work function less the substrate's, on the bare faces that join."}, "search": ["the learned potential PET-MAD, with D3's dispersion, relaxed 48 placings of 3 pairs of endings, and has a work of separation of 1.61 J/m² for this one", "NiSi ends, before relaxing and in one cell of its face, in Ni₂, NiSi at 1.1 Å, NiSi₂ at 1.4 Å, Si at 1.8 Å", "Bi₃Se₄ ends, before relaxing and in one cell of its face, in Se, Bi at 1.4 Å"], "other_endings": ["in the same DFT with NiSi ending in Ni, NiSi at 0.8 Å, NiSi₂ at 1.2 Å, Si at 1.5 Å (the cut goes through a plane of Ni₂, and leaves it partly filled, with Ni), which ranks 0.25 J/m² behind: contact potential −0.10 eV and work of separation 1.12 J/m², with a bare work function of 4.77 eV for NiSi and Se–Ni nearest across (its joined cell's furthest atom, of Bi, moved 3.02 Å; less sure, for a rearranged joined cell and the start of a reaction or of mixing)", "in the same DFT with NiSi ending in NiSi, NiSi₂ at 0.4 Å, Si at 0.8 Å, Ni₂ at 1.6 Å, which ranks 0.50 J/m² behind: contact potential −0.15 eV and work of separation 0.98 J/m², with a bare work function of 4.82 eV for NiSi and Se–Si nearest across (its joined cell's furthest atom, of Bi, moved 2.08 Å; less sure, for a rearranged joined cell and the start of a reaction or of mixing)"], "bonding": "shortest distance across 2.29 Å (Se–Ni, the film's atom first); contacts within 1.17 times their covalent radii and 0.7 Å of both atoms' shortest: Se–Ni 7.9 per nm² at 2.29–2.71 Å, Bi–Ni 4.4 per nm² at 2.58–2.74 Å, Bi–Si 0.9 per nm² at 2.95 Å", "structure": {"cell_A": [[4.281, 6.226, 0.0], [-14.012, 6.226, 0.0], [0.0, 0.0, 38.4]], "symbols": "Si Ni Si Si Ni Si Ni Ni Si Ni Si Si Ni Si Ni Ni Si Ni Si Si Ni Si Ni Ni Si Ni Si Si Ni Si Ni Ni Si Ni Si Si Ni Si Ni Ni Si Ni Si Si Ni Si Ni Ni Si Ni Si Si Ni Si Ni Ni Si Ni Si Si Ni Si Ni Ni Si Ni Si Si Ni Si Ni Ni Si Ni Si Si Ni Si Ni Ni Si Ni Si Si Ni Si Ni Ni Si Ni Si Si Ni Si Ni Ni Si Ni Si Si Ni Si Ni Ni Si Ni Si Si Ni Si Ni Ni Si Ni Si Si Ni Si Ni Ni Se Bi Se Bi Se Bi Se Se Bi Se Bi Se Bi Se Se Bi Se Bi Se Bi Se Se Bi Se Bi Se Bi Se Se Bi Se Bi Se Bi Se Se Bi Se Bi Se Bi Se Se Bi Se Bi Se Bi Se", "substrate_atoms": 120, "positions_from_the_learned_potential_A": [[-4.83, 8.93, 7.63], [-3.2, 7.37, 7.83], [-10.89, 5.72, 7.8], [-7.13, 6.46, 7.81], [-8.67, 4.87, 8.07], [-8.64, 9.66, 8.2], [-6.49, 9.94, 8.94], [-5.53, 7.45, 9.26], [-3.27, 7.8, 10.01], [-7.67, 6.25, 10.17], [-9.07, 4.47, 10.32], [-11.51, 5.46, 10.36], [-8.64, 9.94, 10.57], [-6.93, 8.42, 10.72], [-4.7, 8.72, 11.49], [-3.73, 6.23, 11.73], [-7.58, 6.54, 12.45], [-7.69, 11.24, 12.66], [-7.28, 3.25, 12.81], [-5.44, 10.48, 12.87], [-6.85, 8.71, 13.01], [-5.14, 7.18, 13.22], [-2.9, 7.49, 13.94], [-8.03, 4.99, 14.22], [-11.88, 5.33, 14.94], [-5.89, 10.03, 15.17], [-7.28, 8.27, 15.29], [-3.67, 9.24, 15.42], [-5.03, 7.45, 15.52], [-9.45, 5.96, 15.74], [-7.2, 6.28, 16.4], [-8.08, 10.03, 16.67], [-5.8, 10.33, 17.47], [-4.05, 8.81, 17.75], [-5.55, 7.03, 17.85], [-7.97, 8.04, 17.78], [-9.37, 6.27, 18.02], [-7.59, 4.78, 18.18], [-7.42, 11.26, 18.85], [-6.34, 8.77, 19.1], [-10.93, 8.93, 7.63], [-9.3, 7.37, 7.83], [1.3, 5.72, 7.8], [-13.23, 6.46, 7.81], [-10.49, 11.09, 8.07], [-0.73, 3.43, 8.2], [1.43, 3.71, 8.94], [-11.62, 7.45, 9.26], [-9.37, 7.8, 10.01], [-13.77, 6.25, 10.17], [-10.89, 10.7, 10.32], [0.68, 5.46, 10.36], [-0.72, 3.72, 10.57], [0.98, 2.19, 10.72], [-10.79, 8.72, 11.49], [-9.83, 6.23, 11.73], [-13.68, 6.54, 12.45], [0.23, 5.01, 12.66], [-9.1, 9.47, 12.81], [2.48, 4.25, 12.87], [1.07, 2.49, 13.01], [-11.24, 7.18, 13.22], [-8.98, 7.48, 13.96], [-9.84, 11.23, 14.22], [0.34, 5.33, 14.92], [2.03, 3.8, 15.14], [0.61, 2.04, 15.28], [-9.75, 9.23, 15.34], [-11.17, 7.48, 15.47], [2.76, 5.97, 15.73], [-13.29, 6.29, 16.43], [-0.19, 3.8, 16.56], [2.1, 4.1, 17.41], [-10.16, 8.8, 17.56], [-11.59, 7.03, 17.82], [-0.03, 1.88, 17.8], [2.78, 6.34, 17.99], [-9.55, 10.98, 18.19], [0.45, 4.92, 18.67], [1.69, 2.54, 19.07], [-3.02, 2.71, 7.63], [-1.38, 1.14, 7.83], [-4.79, 5.72, 7.8], [-1.04, 6.46, 7.81], [-2.57, 4.87, 8.07], [-6.82, 3.43, 8.2], [-4.67, 3.71, 8.94], [0.57, 7.45, 9.26], [-1.45, 1.58, 10.01], [-1.58, 6.25, 10.17], [-2.97, 4.47, 10.32], [-5.42, 5.46, 10.36], [-6.82, 3.72, 10.57], [-0.83, 8.42, 10.72], [-2.88, 2.49, 11.49], [2.37, 6.23, 11.73], [-1.48, 6.54, 12.45], [-5.87, 5.01, 12.66], [-1.18, 3.25, 12.81], [-3.62, 4.25, 12.87], [-5.03, 2.49, 13.01], [0.96, 7.18, 13.22], [-1.08, 1.25, 13.94], [-1.91, 4.99, 14.2], [-5.79, 5.29, 14.94], [-4.08, 3.76, 15.12], [-1.21, 8.24, 15.3], [-1.86, 2.98, 15.31], [1.03, 7.46, 15.48], [-3.33, 5.92, 15.63], [-1.08, 6.26, 16.42], [-6.22, 3.76, 16.7], [-3.98, 4.09, 17.4], [-2.27, 2.58, 17.56], [0.58, 7.04, 17.86], [-1.85, 7.97, 17.85], [-3.34, 6.3, 17.82], [-1.69, 4.73, 18.08], [-5.46, 5.02, 18.86], [-4.47, 2.57, 19.05], [-0.3, 5.15, 30.77], [0.65, 2.79, 29.38], [-1.84, 3.12, 27.4], [-0.92, 0.77, 25.77], [0.47, 2.86, 24.18], [-1.97, 3.14, 22.11], [-1.39, 0.8, 20.47], [-3.69, 7.82, 30.77], [-2.74, 5.45, 29.38], [-5.23, 5.79, 27.4], [-4.31, 3.44, 25.77], [-2.87, 5.44, 24.21], [-6.25, 6.63, 20.71], [-4.34, 4.09, 20.87], [-4.14, 3.37, 30.77], [1.1, 7.23, 29.38], [-1.39, 7.57, 27.4], [-0.48, 5.22, 25.77], [0.89, 7.37, 24.19], [-1.41, 7.86, 21.08], [-0.4, 5.06, 20.78], [-7.09, 10.49, 30.77], [-6.13, 8.12, 29.38], [-8.62, 8.46, 27.4], [-7.7, 6.11, 25.77], [-6.31, 8.26, 24.2], [-9.16, 8.45, 22.28], [-9.08, 6.32, 20.44], [-7.53, 6.04, 30.77], [-6.58, 3.67, 29.38], [-4.79, 10.24, 27.4], [-3.87, 7.89, 25.77], [-6.76, 3.76, 24.25], [-9.17, 4.15, 22.32], [-3.99, 8.69, 20.3], [-0.75, 0.71, 30.77], [-9.52, 10.79, 29.38], [2.0, 4.9, 27.4], [-11.1, 8.78, 25.77], [-9.67, 10.9, 24.21], [1.95, 5.1, 22.3], [-10.74, 9.75, 20.42], [-10.92, 8.71, 30.77], [-9.97, 6.34, 29.38], [-12.46, 6.68, 27.4], [-7.26, 10.56, 25.77], [-10.23, 6.41, 24.27], [-12.59, 6.82, 20.72], [-7.25, 10.01, 20.87]], "relaxed_positions_A": [[-4.83, 8.93, 7.63], [-3.2, 7.37, 7.83], [-10.89, 5.72, 7.8], [-7.13, 6.46, 7.81], [-8.67, 4.87, 8.07], [-8.64, 9.66, 8.2], [-6.49, 9.94, 8.94], [-5.53, 7.45, 9.26], [-3.27, 7.8, 10.01], [-7.67, 6.25, 10.17], [-9.07, 4.47, 10.32], [-11.51, 5.46, 10.36], [-8.64, 9.94, 10.57], [-6.93, 8.42, 10.72], [-4.7, 8.72, 11.49], [-3.73, 6.23, 11.73], [-7.58, 6.54, 12.45], [-7.69, 11.24, 12.66], [-7.28, 3.25, 12.81], [-5.44, 10.48, 12.87], [-6.85, 8.71, 13.01], [-5.14, 7.18, 13.22], [-2.9, 7.49, 13.93], [-8.02, 5.0, 14.23], [-11.87, 5.32, 14.96], [-5.88, 10.01, 15.17], [-7.28, 8.25, 15.31], [-3.66, 9.23, 15.42], [-5.03, 7.45, 15.53], [-9.44, 5.95, 15.74], [-7.2, 6.26, 16.45], [-8.07, 10.03, 16.68], [-5.8, 10.34, 17.48], [-4.03, 8.83, 17.74], [-5.54, 7.09, 17.87], [-8.0, 8.03, 17.79], [-9.38, 6.27, 18.01], [-7.59, 4.75, 18.23], [-7.41, 11.27, 18.87], [-6.39, 8.81, 19.09], [-10.93, 8.93, 7.63], [-9.3, 7.37, 7.83], [1.3, 5.72, 7.8], [-13.23, 6.46, 7.81], [-10.49, 11.09, 8.07], [-0.73, 3.43, 8.2], [1.43, 3.71, 8.94], [-11.62, 7.45, 9.26], [-9.37, 7.8, 10.01], [-13.77, 6.25, 10.17], [-10.89, 10.7, 10.32], [0.68, 5.46, 10.36], [-0.72, 3.72, 10.57], [0.98, 2.19, 10.72], [-10.79, 8.72, 11.49], [-9.83, 6.23, 11.73], [-13.68, 6.54, 12.45], [0.23, 5.01, 12.66], [-9.1, 9.47, 12.81], [2.48, 4.25, 12.87], [1.07, 2.49, 13.01], [-11.24, 7.18, 13.22], [-8.98, 7.48, 13.96], [-9.83, 11.24, 14.22], [0.34, 5.32, 14.94], [2.04, 3.78, 15.15], [0.62, 2.03, 15.29], [-9.75, 9.23, 15.34], [-11.16, 7.47, 15.49], [2.77, 5.96, 15.72], [-13.29, 6.28, 16.46], [-0.18, 3.78, 16.59], [2.09, 4.15, 17.44], [-10.17, 8.81, 17.56], [-11.58, 7.05, 17.84], [-0.03, 1.87, 17.82], [2.8, 6.34, 17.98], [-9.54, 10.96, 18.23], [0.4, 4.98, 18.65], [1.67, 2.58, 19.04], [-3.02, 2.71, 7.63], [-1.38, 1.14, 7.83], [-4.79, 5.72, 7.8], [-1.04, 6.46, 7.81], [-2.57, 4.87, 8.07], [-6.82, 3.43, 8.2], [-4.67, 3.71, 8.94], [0.57, 7.45, 9.26], [-1.45, 1.58, 10.01], [-1.58, 6.25, 10.17], [-2.97, 4.47, 10.32], [-5.42, 5.46, 10.36], [-6.82, 3.72, 10.57], [-0.83, 8.42, 10.72], [-2.88, 2.49, 11.49], [2.37, 6.23, 11.73], [-1.48, 6.54, 12.45], [-5.87, 5.01, 12.66], [-1.18, 3.25, 12.81], [-3.62, 4.25, 12.87], [-5.03, 2.49, 13.01], [0.96, 7.18, 13.22], [-1.08, 1.24, 13.94], [-1.9, 5.0, 14.19], [-5.79, 5.28, 14.97], [-4.09, 3.74, 15.13], [-1.22, 8.22, 15.33], [-1.85, 2.99, 15.3], [1.04, 7.46, 15.49], [-3.32, 5.93, 15.63], [-1.05, 6.24, 16.49], [-6.22, 3.74, 16.72], [-4.0, 4.11, 17.4], [-2.26, 2.59, 17.55], [0.6, 7.09, 17.9], [-1.85, 7.97, 17.93], [-3.35, 6.32, 17.79], [-1.73, 4.73, 18.1], [-5.46, 5.06, 18.82], [-4.46, 2.62, 19.07], [-0.25, 5.2, 30.79], [0.71, 2.84, 29.41], [-1.79, 3.17, 27.43], [-0.87, 0.82, 25.8], [0.52, 2.9, 24.19], [-1.93, 3.2, 22.19], [-1.42, 0.82, 20.51], [-3.64, 7.87, 30.79], [-2.69, 5.5, 29.41], [-5.18, 5.84, 27.43], [-4.26, 3.49, 25.8], [-2.81, 5.45, 24.19], [-6.19, 6.69, 20.72], [-4.26, 4.17, 20.85], [-4.09, 3.43, 30.79], [1.15, 7.28, 29.41], [-1.34, 7.62, 27.43], [-0.42, 5.27, 25.8], [0.96, 7.41, 24.21], [-1.28, 7.94, 21.25], [-0.37, 5.11, 20.8], [-7.03, 10.54, 30.79], [-6.08, 8.17, 29.41], [-8.57, 8.51, 27.43], [-7.65, 6.16, 25.8], [-6.26, 8.29, 24.21], [-9.11, 8.51, 22.26], [-9.05, 6.32, 20.45], [-7.48, 6.09, 30.79], [-6.52, 3.73, 29.41], [-4.73, 10.29, 27.43], [-3.82, 7.94, 25.8], [-6.71, 3.78, 24.27], [-9.08, 4.13, 22.36], [-3.85, 8.62, 20.43], [-0.69, 0.76, 30.79], [-9.47, 10.84, 29.41], [2.05, 4.95, 27.43], [-11.04, 8.83, 25.8], [-9.63, 10.91, 24.21], [1.95, 5.15, 22.36], [-10.77, 9.77, 20.45], [-10.87, 8.76, 30.79], [-9.91, 6.39, 29.41], [-12.41, 6.73, 27.43], [-7.21, 10.61, 25.8], [-10.16, 6.43, 24.28], [-12.62, 6.86, 20.71], [-7.18, 10.05, 20.89]], "largest_force_eV_per_A": 0.017}, "notes_on_the_results": {"warnings": ["The joined cell has rearranged, moving an atom of Bi in Bi₃Se₄ by 1.9 Å, and another search could end elsewhere.", "The crystals have begun to react or mix, and the values include that. These atoms have lost at least half of their shortest bonds to their own crystal, and are bonded to the other: 1 Bi of Bi₃Se₄ (from Se to Ni)."]}, "run_times": ["structure search with the learned potential PET-MAD and D3 (169 atoms): 467 s on 16 vCPUs (AMD EPYC).", "r²SCAN+rVV10 relaxation of a slab in our DFT code, 7 runs (49 to 169 atoms): 40 to 826 s each on 16 vCPUs (AMD EPYC).", "r²SCAN+rVV10 single point of a slab in our DFT code, 7 runs (49 to 169 atoms): 68 to 309 s each on 16 vCPUs (AMD EPYC)."]}